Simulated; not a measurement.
{"formula": "Ba2Sc2Sn2O", "space_group": "I4/mmm", "property": "Bader charges", "method": {"name": "r²SCAN, with Bader's analysis of the density", "program": "our DFT code", "known_error": "In our tests on over 100 crystals, our DFT code's and VASP's mean charges of an element differed by 0.01 e in the median, and by about 0.3 e at most, in perchlorates, where our DFT code's match a calculation with all the electrons."}, "notes": ["A Bader charge is not an oxidation state: in a salt it's usually smaller, and in an alloy it also counts how the atoms share the space.", "Our own script averages the atoms' charges, and gives any maximum of the density on a bond between two like atoms of a non-metal or metalloid to those atoms.", "Electrons between the atoms, as in an electride, count as an atom's unless the density has a maximum there.", "The values leave out spin–orbit coupling."], "caution": "The crystal's structure or ground state is in some doubt; see the notes after the results.", "structure": {"cell": {"a": 4.629, "c": 18.158}, "sites": [["Ba", "4e", 0, 0, 0.1677], ["Sc", "4c", 0, 0.5, 0], ["Sn", "4e", 0, 0, 0.3885], ["O", "2a", 0, 0, 0]], "relaxed_in": "r²SCAN", "starting_structure": "a calculated one from the Alexandria database"}, "values": {"mean_charges_e": {"Ba": 1.18, "Sc": 1.59, "Sn": -2.02, "O": -1.5}, "mean_basin_volumes_Å3": {"Ba": 30.9, "Sc": 12.3, "Sn": 46.4, "O": 15.4}}, "ground_state": {"method": "r²SCAN", "program": "our DFT code", "energy_above_hull_meV_per_atom": 18, "magnetic_order": "none"}, "notes_on_the_results": {"notes": ["The remaining notes are on the crystal's structure and ground state.", "The ground state's bands, in r²SCAN, touch or overlap only slightly, and that functional can close a real gap."]}, "run_times": {"this_property": ["Our DFT code, r²SCAN single point with Bader charges (7 atoms, 512 k-points): 20 s on 4 vCPUs (AMD EPYC)."]}}